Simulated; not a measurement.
{"material": "Ni2HfSn", "space_group": "Fm-3m (225)", "method": "Plane-wave PAW DFT in our DFT code, on a perfect, fully ordered crystal, which may really be disordered, or stable only at another pressure or temperature. The main method, r²SCAN, relaxed it at 0 K within its space group, and searched its primitive cell for a lower electronic or magnetic state. Its Fermi surface is in r²SCAN, PBEsol, LAK (the meta-GGA of Lebeda, Aschebrock and Kümmel), HSE06 and r²SCAN with spin–orbit coupling, all from that structure and any moments, with no further search. Spin–orbit coupling is left out unless it's named. The interpolated bands were cut into sheets at a row of energies, for a thermal mean at 295 K, and Chambers's formula was summed over the electrons' semiclassical orbits on them, without magnetic breakdown. Except in any section on phonons, the scattering isn't calculated. Every state is assumed to have either the same mean free path λ or the same relaxation time, whose size then cancels from the weak-field Hall coefficient.", "definitions": "The Hall tensor R is that of E = (R B) × J, and is negative for electrons. Its mean is a third of its trace. The Hall density is 1/|eR|, from that mean, and counts the carriers only for a single round pocket. ρλ is the resistivity times an equal path, and its mean is that of the mean conductivity. The Hall mobility is the size of the mean R over the mean resistivity, so in an anisotropic metal it mixes directions. It's left out where the anisotropy is extreme, or puts it above the mobility for every choice of axes. The ballistic conductance is per area of the named plane. x lies along a, y in the plane of a and b, and z at right angles to both.", "tests": "Our tests, as shares of a Hall tensor's largest component (or of 0.5e-10 m³/C, if that is more), for assumed scattering: in the main method, finer meshes and sheets moved about 4,000 metals' tensors at 0 K by a median 0.3%, about one in 100 by over 10%, and the worst by 56%. Our own sum over the triangles stands in for the orbits where the usual sheets failed, where ρλ differs over tenfold between directions, or where the tensors at 0 and 295 K lie very far apart. In PBEsol, VASP with BoltzTraP2 repeated 131 cells of up to 8 atoms within a median 2.5% for equal paths and 5% for equal times, though a tenth were over about 20% off, and the worst 73%. The finer settings moved the mean transverse magnetoresistance at 100 T nm by a median 0.3% of itself and up to 20%, where it's over 0.001%. HSE06's k-mesh is twice as coarse as the others', and neither it nor the phonons' meshes were tested.", "lab_check": "Our Hall coefficients missed their lab check, which was fixed beforehand for equal paths. In 15 nonmagnetic compounds at room temperature, two of them silicides and none an aluminide, the main method's differed from the measured ones by a median 59%, with one sign wrong, and 5 of 14 elements' signs were wrong too. For equal times the compounds' differed by 57%, with no sign wrong. With the phonons' own scattering they differed by 39%, with no sign wrong, in the 14 that gave a value. Most of the measurements are of films or were read off figures, and three doubtful ones were left out. Other studies of three of our worst misses, which we looked for only afterwards, differ from those used by up to tenfold and lie nearer to ours, so these figures may overstate our errors up to twofold.", "series": ["Crystals in Fm-3m with 2 Ni, 1 Sn and 1 X in the primitive cell: Hall coefficients", "Crystals in Fm-3m with 1 Hf, 2 Ni and 1 X in the primitive cell: Hall coefficients"], "doubts": ["Some of these results are doubtful; see the notes after them."], "with_the_phonons'_scattering": {"method": "The linearised Boltzmann equation was solved at 295 K, at each functional's own 0 K lattice and without spin–orbit coupling, with harmonic phonons and their couplings from density-functional perturbation theory. It leaves out thermal expansion, anharmonicity, defects and all other scattering. The mean free path is ρλ over the resistivity, averaged over three axes.", "by_method": {"r²SCAN": {"Hall_coefficient_1e-10_m3_C": 3.2, "resistivity_uohm_cm": 37.4, "mean_free_path_nm": 3.64, "Hall_mobility_cm2_V_s": 8.6, "cell_lengths_A": [6.227, 6.227, 6.227]}, "PBEsol": {"Hall_coefficient_1e-10_m3_C": 3.25, "resistivity_uohm_cm": 38.1, "mean_free_path_nm": 3.48, "Hall_mobility_cm2_V_s": 8.5, "cell_lengths_A": [6.2, 6.2, 6.2]}, "RPBE": {"Hall_coefficient_1e-10_m3_C": 3.29, "resistivity_uohm_cm": 40.1, "mean_free_path_nm": 3.4, "Hall_mobility_cm2_V_s": 8.2, "cell_lengths_A": [6.339, 6.339, 6.339]}}, "the_resistivity's_lab_check": "This method missed its lab check. At room temperature the main method differed from the measured phonon-limited resistivities of 10 compounds by a factor of 1.6 on average (7 too low). Studies of one compound can differ by 70%. It differed from 16 less certain values, most of which include defects' resistance, by a factor of 1.9 on average (15 too low)."}, "Hall_coefficient_at_295_K_for_assumed_scattering_1e-10_m3_C": {"r²SCAN": {"equal_mean_free_paths": 3.19, "equal_relaxation_times": 1.96}, "PBEsol": {"equal_mean_free_paths": 3.09, "equal_relaxation_times": 1.91}, "LAK": {"equal_mean_free_paths": 3.38, "equal_relaxation_times": 2.22}, "HSE06": {"equal_mean_free_paths": 3.76, "equal_relaxation_times": 2.56}, "r²SCAN with spin–orbit coupling": {"equal_mean_free_paths": 3.19, "equal_relaxation_times": 1.95}}, "its_mean_for_equal_paths": {"sign": "All 5 methods with a value have it positive, though they share that assumption.", "range_across_methods_1e-10_m3_C": 0.67, "as_percent_of_their_mean_size": 20.0}, "from_that_mean": {"r²SCAN": {"sign": "as of holes", "Hall_density_1e22_per_cm3": 1.96, "Hall_density_per_atom": 0.295, "Hall_mobility_for_each_nm_of_path_cm2_V_s": 2.34}, "PBEsol": {"sign": "as of holes", "Hall_density_1e22_per_cm3": 2.02, "Hall_density_per_atom": 0.305, "Hall_mobility_for_each_nm_of_path_cm2_V_s": 2.32}, "LAK": {"sign": "as of holes", "Hall_density_1e22_per_cm3": 1.85, "Hall_density_per_atom": 0.279, "Hall_mobility_for_each_nm_of_path_cm2_V_s": 2.37}, "HSE06": {"sign": "as of holes", "Hall_density_1e22_per_cm3": 1.66, "Hall_density_per_atom": 0.251, "Hall_mobility_for_each_nm_of_path_cm2_V_s": 2.39}, "r²SCAN with spin–orbit coupling": {"sign": "as of holes", "Hall_density_1e22_per_cm3": 1.96, "Hall_density_per_atom": 0.295, "Hall_mobility_for_each_nm_of_path_cm2_V_s": 2.34}}, "by_band_in_r²SCAN_for_equal_paths": {"about": "The bands near the Fermi level, upwards in energy, but for those with next to no part. Two that a screw axis sticks together on a face of the zone count as one.", "bands": [{"percent_of_the_conductivity": 58.7, "part_of_the_mean_Hall_coefficient_1e-10_m3_C": 5.87}, {"percent_of_the_conductivity": 41.3, "part_of_the_mean_Hall_coefficient_1e-10_m3_C": -2.68}]}, "magnetoresistance": {"about": "The rise of the resistivity in a field, in % and to no finer than 0.001, for equal paths. It depends only on the field times the path. A mean is over fields and currents along x, y and z. These values have no lab check.", "transverse_mean": {"r²SCAN": {"100 T nm": 0.62, "1000 T nm": 38.0}, "PBEsol": {"100 T nm": 0.62, "1000 T nm": 38.0}, "LAK": {"100 T nm": 0.64, "1000 T nm": 40.0}, "HSE06": {"100 T nm": 0.71, "1000 T nm": 44.0}, "r²SCAN with spin–orbit coupling": {"100 T nm": 0.61, "1000 T nm": 38.0}}, "longitudinal_mean": {"r²SCAN": {"100 T nm": 0.15, "1000 T nm": 2.8}, "PBEsol": {"100 T nm": 0.16, "1000 T nm": 3.1}, "LAK": {"100 T nm": 0.15, "1000 T nm": 2.5}, "HSE06": {"100 T nm": 0.15, "1000 T nm": 2.1}, "r²SCAN with spin–orbit coupling": {"100 T nm": 0.14, "1000 T nm": 2.7}}}, "Fermi_surface": {"r²SCAN": {"rho_lambda_1e-16_ohm_m2": 13.6, "mean_speed_1e5_m_s": 4.77, "ballistic_conductance_1e15_S_m2": {"(001)": 0.529, "(110)": 0.545, "(111)": 0.571}}, "PBEsol": {"rho_lambda_1e-16_ohm_m2": 13.3, "mean_speed_1e5_m_s": 4.56, "ballistic_conductance_1e15_S_m2": {"(001)": 0.541, "(110)": 0.557, "(111)": 0.584}}, "LAK": {"rho_lambda_1e-16_ohm_m2": 14.3, "mean_speed_1e5_m_s": 4.67, "ballistic_conductance_1e15_S_m2": {"(001)": 0.504, "(110)": 0.522, "(111)": 0.546}}, "HSE06": {"rho_lambda_1e-16_ohm_m2": 15.7, "mean_speed_1e5_m_s": 6.16, "ballistic_conductance_1e15_S_m2": {"(001)": 0.457, "(110)": 0.476, "(111)": 0.495}}, "r²SCAN with spin–orbit coupling": {"rho_lambda_1e-16_ohm_m2": 13.6, "mean_speed_1e5_m_s": 4.75, "ballistic_conductance_1e15_S_m2": {"(001)": 0.529, "(110)": 0.544, "(111)": 0.571}}}, "at_0_K": {"Hall_coefficient_1e-10_m3_C": {"r²SCAN": {"equal_mean_free_paths": 3.27, "equal_relaxation_times": 2.08}}, "largest_change_of_a_component_with_finer_meshes_and_sheets_in_r²SCAN": {"equal_mean_free_paths": {"1e-10_m3_C": 0.003, "percent_of_the_largest_component": 0.1}, "equal_relaxation_times": {"1e-10_m3_C": 0.003, "percent_of_the_largest_component": 0.2}}}, "copper_calculated_likewise": {"Hall_coefficient_at_295_K_1e-10_m3_C": {"with_the_phonons'_scattering": {"r²SCAN": -0.399, "PBEsol": -0.389, "RPBE": -0.477}, "equal_mean_free_paths": {"r²SCAN": -0.357, "PBEsol": -0.358, "LAK": -0.35, "HSE06": -0.375}, "equal_relaxation_times": {"r²SCAN": -0.452, "PBEsol": -0.453, "LAK": -0.444, "HSE06": -0.472}}, "transverse_magnetoresistance_at_100_T_nm_percent": {"r²SCAN": 0.027, "PBEsol": 0.027, "LAK": 0.027, "HSE06": 0.028}}, "structure_in_r²SCAN": {"conventional_cell": {"lengths_A": [6.227, 6.227, 6.227], "angles_deg": [90.0, 90.0, 90.0]}, "primitive_vectors_A": [[0.0, 3.1135, 3.1135], [3.1135, 0.0, 3.1135], [3.1135, 3.1135, 0.0]], "fractional_sites": [["Ni", 0.25, 0.25, 0.25], ["Ni", 0.75, 0.75, 0.75], ["Hf", 0.0, 0.0, 0.0], ["Sn", 0.5, 0.5, 0.5]]}, "notes_on_the_results": {"doubts": ["In HSE06 the program warned of a possible lower state, with a gap or unpaired spins, though true metals can get that warning too. None was searched for."]}, "run_times": ["r²SCAN relaxation of the crystal, with a search for lower electronic states, in our DFT code (4 atoms): 53 s on 32 vCPUs (AMD EPYC 9755).", "r²SCAN Fermi sheets at 295 K, with their orbits in a magnetic field, in our DFT code (4 atoms): 192 s on 16 vCPUs (Intel Xeon).", "r²SCAN Fermi sheets at 0 K, with their orbits in a magnetic field, in our DFT code, 2 runs (4 atoms): 32 to 44 s each on 16 vCPUs (AMD EPYC 9755, Intel Xeon).", "PBEsol Fermi sheets at 295 K, with their orbits in a magnetic field, in our DFT code (4 atoms): 81 s on 16 vCPUs (AMD EPYC).", "LAK Fermi sheets at 295 K, with their orbits in a magnetic field, in our DFT code (4 atoms): 93 s on 16 vCPUs (Intel Xeon).", "HSE06 Fermi sheets at 295 K, with their orbits in a magnetic field, in our DFT code (4 atoms): 218 s on 16 vCPUs (AMD EPYC 9755).", "r²SCAN with spin–orbit coupling Fermi sheets at 295 K, with their orbits in a magnetic field, in our DFT code (4 atoms): 104 s on 16 vCPUs (Intel Xeon).", "r²SCAN phonons and their Hall coefficient, in our DFT code (4 atoms): 622 s on 32 vCPUs (AMD EPYC).", "PBEsol relaxation of the crystal, with a search for lower electronic states, in our DFT code (4 atoms): 34 s on 32 vCPUs (AMD EPYC 9755).", "PBEsol phonons and their Hall coefficient, in our DFT code (4 atoms): 659 s on 32 vCPUs (Intel Xeon).", "RPBE relaxation of the crystal, with a search for lower electronic states, in our DFT code (4 atoms): 16 s on 32 vCPUs (AMD EPYC).", "RPBE phonons and their Hall coefficient, in our DFT code (4 atoms): 234 s on 32 vCPUs (AMD EPYC)."]}